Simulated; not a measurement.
{"material": "amorphous SiO₂/largely crystalline HfO₂ with an oxide layer of Al, at 3.6×10¹⁴ cations/cm²", "family": "thinner and thicker dipole layers between amorphous silica and largely crystalline hafnia", "design": {"dopant": "Al", "codopant": null, "share": 50, "cations": 4}, "added_cations_1e14_per_cm2": {"Al": 3.63}, "method": "Learned potentials made this structure. NEP89 quenched the two films, and PET-MAD relaxed them, and then, with every mass set to 25 u, melted the middle of the stack at 5000 K, held it at 3200 K for 4.5 ps, cooled it to 1400 K in 9 ps and then to 100 K, and relaxed it. r²SCAN at 500 eV (PAW, Γ point, dipole correction) then relaxed it for up to 12 steps, towards 0.12 eV/Å. Atoms tagged 0 stayed where the potentials put them, and those tagged 2 moved as one body. The undoped stacks' and crystalline oxides' values were calculated beforehand in the DFT code, with the same PAW files. A threshold shift is the vacuum step of a blank, which is the same stack with a layer of HfO₂, less this stack's. The blank's layer has as many cations as this one. What HSE06 adds to the blank is taken from a blank with eight. No cell was tested for whether bonds still join the silica to the hafnia.", "check_against_measurements": "At this dose the method failed its check. With La, Al and Y, mean shifts from the blank were 0.165 V off, where predicting no shift gives 0.166, though the three came out in the measured order. From the stack with no layer, which wasn't the check's zero, they were 0.05 V off. The measured values were interpolated or scaled from other doses, and the other elements and quantities are unchecked at this one. Measured with Al alone, in other stacks: +40 mV for each 10¹⁴/cm² (Suarez-Segovia et al., IEEE Electron Device Letters), and +0.12 V for 0.56 nm of its oxide (Zheng et al., IEEE Transactions on Electron Devices, 2022).", "limits": "There is no silicon channel, gate metal or fixed charge, and the layer was put at the interface by hand. The potentials have no explicit long-range electrostatics. PET-MAD's energies favour large dipoles more than r²SCAN's do, so it probably exaggerates differences between layers. The slab's free faces can set its gap. The melt's height is fixed by an assumed volume for each oxide, which the added thickness mostly repeats.", "note": "This is one small glass. Its step scatters from glass to glass by 0.6 to 1.2 V, depending on the layer, so only the mean of many is a prediction. A state's shares are as the DFT code divides it among the atoms, and another division would give other shares.", "zero_of_the_shifts": "The blank only adds HfO₂ to HfO₂, which should shift nothing, yet its vacuum step lies 0.21 ± 0.05 V from that of the stack with no layer, for an unknown cause. So the zero of these shifts is unsure by about that much, and those from the blank were mostly more negative than the measured ones.", "threshold_shift_of_all_cells_V": {"mean": 0.254, "standard_error": 0.081, "cells": 128, "mean_from_the_stack_with_no_layer": 0.468}, "r2SCAN": {"vacuum_step_hafnia_less_silica_eV": -1.322, "slab_gap_eV": 3.866, "highest_filled_state_shares": {"O": 0.96, "Si": 0.0, "Hf": 0.04, "Al": 0.0}, "lowest_empty_state_shares": {"O": 0.38, "Si": 0.0, "Hf": 0.62, "Al": 0.0}, "threshold_shift_V": -0.21, "largest_force_left_eV_per_angstrom": 0.087, "dopants": {"Al": {"effective_coordination_number": 3.89, "oxygen_bond_angstrom": 1.777, "share_of_its_oxygens_on_Si": 0.43, "share_of_its_oxygens_on_Hf": 0.64}}, "Si_O_Si_bridges": 44, "oxygens_on_one_Si": 8, "O_O_bonds": 0}, "structure_from_the_learned_potentials": {"cell_angstrom": [10.5, 10.5, 28.0], "elements": "O O O O O O Si O Si Si Si O O O O O Si Si Si O O O O O O Si Si Si O O O Si O O O O Si O O O O Si O O O O Si Si O O Si Si O O Si O O O O O Si Si Si Si O O O Si O O O Si O O Hf O O Hf Hf Hf O O O Hf O O O O Hf O O O Hf O O Hf O O O O Hf O Hf O O Hf O O O O O O Hf Hf Hf O Hf Hf O O O Hf Hf O Hf O O O Hf O Hf O O O O O O O O Hf Hf O O Hf Al O O O Al O O O Al Al", "tags": "0100011001001011101011011001110111101000011011110111000011000001101010102222111211211221221221212221112212222111221111111222111212112121212222111111111111", "positions_angstrom": [[2.609, 7.785, 8.462], [6.106, 5.957, 12.079], [5.663, 5.964, 8.679], [4.306, 8.141, 6.514], [8.296, 1.01, 6.35], [7.79, 7.912, 12.365], [7.917, 0.581, 11.226], [8.242, 5.737, 7.674], [5.286, 4.387, 8.613], [9.648, 4.124, 11.776], [10.488, 8.053, 6.628], [6.395, 3.799, 7.603], [0.622, 4.686, 12.339], [2.153, 3.563, 5.894], [5.387, 3.734, 10.094], [1.135, 9.683, 9.768], [2.135, 4.396, 11.711], [8.825, 5.439, 6.187], [1.265, 8.12, 9.343], [3.838, 4.085, 7.951], [4.876, 1.175, 10.417], [3.056, 5.718, 11.721], [0.274, 1.742, 6.184], [6.978, 10.081, 10.308], [4.522, 7.287, 14.244], [6.728, 1.001, 6.68], [0.624, 3.317, 6.428], [4.053, 8.745, 13.455], [7.704, 6.803, 10.0], [9.472, 0.376, 10.88], [6.477, 1.127, 8.308], [5.753, 0.218, 9.436], [9.969, 3.94, 14.683], [5.415, 9.279, 12.758], [5.264, 2.756, 12.616], [6.797, 8.0, 7.698], [0.708, 3.315, 9.514], [1.538, 8.068, 6.11], [9.853, 0.628, 8.378], [2.889, 5.972, 6.438], [6.051, 10.086, 6.257], [2.196, 7.053, 12.066], [1.006, 1.776, 9.899], [4.785, 4.361, 5.534], [3.598, 2.01, 14.703], [1.98, 4.054, 10.16], [4.025, 3.109, 13.639], [0.128, 0.438, 9.761], [9.567, 6.902, 5.89], [9.839, 3.86, 10.191], [6.991, 9.146, 13.081], [7.536, 6.496, 11.58], [9.976, 4.324, 5.858], [4.895, 9.647, 8.578], [7.15, 6.618, 8.491], [6.222, 2.207, 5.697], [2.322, 7.608, 16.314], [1.204, 7.303, 10.769], [7.487, 4.775, 5.425], [0.604, 3.731, 7.982], [3.409, 4.463, 6.417], [5.507, 8.925, 7.26], [6.265, 3.812, 5.983], [5.661, 2.468, 11.066], [3.148, 8.33, 12.17], [0.049, 7.833, 8.279], [7.242, 2.054, 11.036], [2.859, 7.511, 6.878], [8.656, 5.383, 12.033], [9.984, 9.557, 6.279], [7.094, 8.899, 14.661], [9.77, 0.587, 6.771], [8.909, 3.669, 20.561], [1.916, 8.92, 20.568], [7.159, 10.334, 21.047], [3.659, 1.274, 22.575], [9.201, 5.788, 16.178], [0.73, 8.682, 16.378], [1.886, 0.846, 18.326], [5.411, 2.421, 22.149], [6.291, 0.422, 16.475], [7.824, 7.622, 17.581], [3.664, 8.965, 22.527], [0.445, 5.644, 14.826], [9.345, 2.741, 12.505], [1.912, 6.198, 20.759], [7.162, 6.524, 22.571], [7.189, 5.267, 18.926], [7.16, 5.083, 21.045], [1.911, 3.67, 20.564], [0.194, 5.15, 18.926], [5.414, 3.667, 20.562], [3.66, 10.333, 21.05], [8.798, 3.871, 17.47], [8.91, 8.918, 20.565], [5.675, 0.726, 18.264], [0.162, 6.524, 22.573], [5.409, 0.946, 20.761], [7.161, 1.275, 22.571], [0.802, 1.228, 14.255], [1.855, 4.016, 18.302], [3.206, 9.752, 14.347], [8.91, 2.421, 22.146], [3.662, 3.716, 22.521], [3.743, 0.175, 18.842], [1.913, 7.669, 22.151], [1.911, 0.948, 20.76], [0.16, 1.276, 22.573], [3.663, 6.522, 22.571], [1.798, 4.972, 16.2], [10.198, 7.619, 14.959], [3.624, 4.727, 18.911], [0.161, 10.335, 21.049], [3.661, 5.083, 21.045], [9.01, 5.956, 18.198], [2.839, 2.452, 17.639], [5.576, 4.336, 18.188], [3.5, 6.151, 15.732], [7.123, 5.843, 14.739], [4.406, 4.638, 14.255], [6.664, 2.411, 18.68], [5.412, 7.67, 22.147], [1.911, 2.421, 22.149], [0.16, 8.966, 22.524], [8.903, 9.357, 18.36], [0.46, 2.414, 18.635], [1.675, 6.67, 13.585], [8.911, 0.945, 20.759], [8.207, 7.59, 15.613], [5.409, 8.918, 20.562], [7.99, 4.033, 15.617], [7.081, 10.058, 19.001], [5.412, 6.195, 20.756], [10.293, 7.768, 17.89], [7.158, 8.967, 22.521], [8.44, 1.956, 15.08], [7.161, 3.718, 22.523], [8.745, 0.878, 17.637], [0.158, 3.717, 22.52], [0.161, 5.085, 21.046], [8.912, 7.67, 22.15], [8.912, 6.197, 20.759], [1.702, 0.018, 16.488], [8.891, 2.442, 18.766], [9.943, 2.233, 14.067], [6.261, 3.691, 16.43], [7.734, 0.047, 12.751], [2.745, 3.264, 12.646], [5.639, 5.877, 13.727], [0.198, 10.209, 18.916], [9.064, 9.516, 16.217], [4.859, 5.86, 16.989], [7.983, 0.53, 16.033], [2.362, 0.738, 14.844]]}, "structure_after_r2SCAN": {"cell_angstrom": [10.5, 10.5, 28.0], "elements": "O O O O O O Si O Si Si Si O O O O O Si Si Si O O O O O O Si Si Si O O O Si O O O O Si O O O O Si O O O O Si Si O O Si Si O O Si O O O O O Si Si Si Si O O O Si O O O Si O O Hf O O Hf Hf Hf O O O Hf O O O O Hf O O O Hf O O Hf O O O O Hf O Hf O O Hf O O O O O O Hf Hf Hf O Hf Hf O O O Hf Hf O Hf O O O Hf O Hf O O O O O O O O Hf Hf O O Hf Al O O O Al O O O Al Al", "tags": "0100011001001011101011011001110111101000011011110111000011000001101010102222111211211221221221212221112212222111221111111222111212112121212222111111111111", "positions_angstrom": [[2.609, 7.785, 8.462], [6.229, 6.084, 12.072], [5.663, 5.964, 8.679], [4.306, 8.141, 6.514], [8.296, 1.01, 6.35], [7.878, 8.082, 12.307], [7.986, 0.646, 11.184], [8.242, 5.737, 7.674], [5.286, 4.387, 8.613], [9.784, 4.326, 11.764], [10.488, 8.053, 6.628], [6.395, 3.799, 7.603], [0.777, 4.856, 12.28], [2.153, 3.563, 5.894], [5.398, 3.748, 10.092], [1.186, 9.75, 9.691], [2.274, 4.562, 11.637], [8.825, 5.439, 6.187], [1.272, 8.172, 9.32], [3.838, 4.085, 7.951], [4.952, 1.186, 10.459], [3.163, 5.906, 11.605], [0.274, 1.742, 6.184], [7.051, 10.121, 10.287], [4.626, 7.498, 14.163], [6.728, 1.001, 6.68], [0.624, 3.317, 6.428], [4.136, 8.937, 13.369], [7.751, 6.861, 9.967], [9.547, 0.424, 10.886], [6.477, 1.127, 8.308], [5.779, 0.215, 9.443], [10.156, 4.199, 14.674], [5.499, 9.446, 12.666], [5.416, 2.852, 12.612], [6.797, 8.0, 7.698], [0.766, 3.397, 9.521], [1.538, 8.068, 6.11], [9.853, 0.628, 8.378], [2.889, 5.972, 6.438], [6.051, 10.086, 6.257], [2.291, 7.21, 12.014], [1.024, 1.85, 9.897], [4.785, 4.361, 5.534], [3.739, 2.254, 14.696], [2.071, 4.125, 10.117], [4.195, 3.319, 13.605], [0.174, 0.498, 9.739], [9.567, 6.902, 5.89], [9.929, 4.024, 10.184], [7.06, 9.293, 13.044], [7.643, 6.642, 11.561], [9.976, 4.324, 5.858], [4.895, 9.647, 8.578], [7.15, 6.618, 8.491], [6.222, 2.207, 5.697], [2.51, 7.898, 16.267], [1.224, 7.424, 10.778], [7.487, 4.775, 5.425], [0.604, 3.731, 7.982], [3.409, 4.463, 6.417], [5.507, 8.925, 7.26], [6.265, 3.812, 5.983], [5.745, 2.502, 11.058], [3.206, 8.517, 12.105], [0.049, 7.833, 8.279], [7.333, 2.123, 10.97], [2.859, 7.511, 6.878], [8.812, 5.594, 12.034], [9.984, 9.557, 6.279], [7.13, 9.023, 14.618], [9.77, 0.587, 6.771], [9.116, 4.019, 20.516], [2.124, 9.27, 20.523], [7.367, 10.684, 21.001], [3.867, 1.624, 22.53], [9.361, 6.081, 16.135], [0.935, 8.984, 16.31], [2.098, 1.172, 18.284], [5.618, 2.771, 22.104], [6.485, 0.714, 16.452], [8.04, 7.93, 17.564], [3.872, 9.316, 22.481], [0.604, 5.901, 14.842], [9.466, 2.959, 12.508], [2.12, 6.548, 20.713], [7.37, 6.875, 22.526], [7.379, 5.592, 18.877], [7.368, 5.434, 21.0], [2.119, 4.021, 20.519], [0.403, 5.491, 18.885], [5.622, 4.017, 20.517], [3.868, 10.683, 21.005], [9.001, 4.176, 17.44], [9.118, 9.268, 20.52], [5.872, 1.042, 18.234], [0.37, 6.875, 22.528], [5.617, 1.297, 20.716], [7.369, 1.626, 22.526], [0.948, 1.473, 14.254], [2.058, 4.334, 18.28], [3.316, 9.978, 14.254], [9.118, 2.772, 22.101], [3.87, 4.066, 22.475], [3.94, 0.503, 18.82], [2.121, 8.02, 22.106], [2.119, 1.298, 20.715], [0.368, 1.626, 22.528], [3.87, 6.873, 22.526], [1.967, 5.255, 16.208], [10.394, 7.897, 14.921], [3.817, 5.083, 18.879], [0.369, 10.685, 21.004], [3.869, 5.434, 21.0], [9.21, 6.26, 18.157], [3.064, 2.778, 17.626], [5.764, 4.651, 18.172], [3.659, 6.413, 15.7], [7.284, 6.09, 14.712], [4.574, 4.838, 14.218], [6.882, 2.717, 18.662], [5.62, 8.02, 22.102], [2.119, 2.771, 22.104], [0.368, 9.316, 22.479], [9.108, 9.686, 18.314], [0.666, 2.735, 18.612], [1.846, 6.829, 13.558], [9.119, 1.295, 20.713], [8.391, 7.889, 15.586], [5.617, 9.269, 20.517], [8.154, 4.316, 15.589], [7.298, 10.394, 18.962], [5.62, 6.546, 20.711], [10.495, 8.087, 17.811], [7.366, 9.317, 22.476], [8.594, 2.261, 15.056], [7.369, 4.068, 22.478], [8.963, 1.194, 17.593], [0.366, 4.068, 22.475], [0.368, 5.436, 21.001], [9.119, 8.02, 22.104], [9.12, 6.547, 20.714], [1.938, 0.311, 16.457], [9.101, 2.758, 18.738], [10.099, 2.495, 14.058], [6.457, 3.958, 16.434], [7.805, 0.192, 12.732], [2.935, 3.476, 12.589], [5.791, 6.094, 13.725], [0.403, 10.532, 18.863], [9.196, 9.82, 16.132], [5.06, 6.137, 16.906], [8.165, 0.854, 16.016], [2.523, 0.981, 14.797]]}, "run_times": ["melt and quench of 2 cells with the learned potential PET-MAD, 64 runs (154 atoms): 1,910 to 7,190 s each on 4 vCPUs (AMD EPYC, Intel Xeon).", "r²SCAN relaxation, 128 runs (154 atoms): 103 to 840 s each on 16 vCPUs (AMD EPYC, Intel Xeon).", "HSE06 single point, 4 runs (154 atoms): 361 to 595 s each on 16 vCPUs (AMD EPYC)."]}